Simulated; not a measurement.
{"formula": "C13H12HgN8", "space_group": "P-1", "property": "electric field gradients and quadrupole couplings", "method": {"name": "r²SCAN+rVV10", "program": "dft", "known_error": "These runs use's own PAW data, which differ from the ground state's."}, "notes": ["The gradients are for atoms at rest. Vzz is the tensor's principal value of largest size. A coupling is the size of eQVzz/h, for the isotope's tabulated quadrupole moment Q (Stone, IAEA, INDC(NDS)-0833, 2021). A site's number counts its element's sites in the structure's order.", "Spin–orbit coupling is left out, which can move the gradients at and beside Hg. In our tests it moved some heavy elements' by next to nothing, and Bi's in Bi₂Se₃ by over half.", "We haven't compared a gradient at Hg with measurement, so the known error doesn't cover it.", "Our tests had no ²H, and no ¹⁴N in a molecule. Where water or a CH₃, NH₃ or NH₄ group turns, a measured coupling is an average, and can be far smaller.", "The remaining notes are on the crystal's structure and ground state.", "r²SCAN makes azides too stable beside N₂. So an azide can seem stable though the real one would release energy by giving off N₂."], "caution": "Some of these results are doubtful; see the notes after them.", "values": {"sites": {"Hg": {"Vzz_1e21_V_per_m2": -36.0, "asymmetry": 0.55, "Vzz_axis": "towards a neighbouring N", "isotope": "201Hg", "quadrupole_coupling_size_MHz": 337, "highest_NQR_line_MHz": 177}, "C1": {"Vzz_1e21_V_per_m2": 3.24, "asymmetry": 0.25}, "C2": {"Vzz_1e21_V_per_m2": 2.85, "asymmetry": 0.22}, "C3": {"Vzz_1e21_V_per_m2": 3.5, "asymmetry": 0.83}, "C4": {"Vzz_1e21_V_per_m2": -2.66, "asymmetry": 0.31}, "C5": {"Vzz_1e21_V_per_m2": 3.44, "asymmetry": 0.05}, "C6": {"Vzz_1e21_V_per_m2": 2.71, "asymmetry": 0.82}, "C7": {"Vzz_1e21_V_per_m2": 3.71, "asymmetry": 0.23}, "C8": {"Vzz_1e21_V_per_m2": 3.5, "asymmetry": 0.21}, "C9": {"Vzz_1e21_V_per_m2": 4.18, "asymmetry": 0.01}, "C10": {"Vzz_1e21_V_per_m2": 3.45, "asymmetry": 0.16}, "C11": {"Vzz_1e21_V_per_m2": 0.69, "asymmetry": 0.44}, "C12": {"Vzz_1e21_V_per_m2": 3.0, "asymmetry": 0.15}, "C13": {"Vzz_1e21_V_per_m2": 2.86, "asymmetry": 0.16}, "N1": {"Vzz_1e21_V_per_m2": 6.07, "asymmetry": 0.64, "isotope": "14N", "quadrupole_coupling_size_MHz": 3.0, "highest_NQR_line_MHz": 2.73}, "N2": {"Vzz_1e21_V_per_m2": -1.41, "asymmetry": 0.16, "isotope": "14N", "quadrupole_coupling_size_MHz": 0.696, "highest_NQR_line_MHz": 0.55}, "N3": {"Vzz_1e21_V_per_m2": -7.55, "asymmetry": 0.21, "isotope": "14N", "quadrupole_coupling_size_MHz": 3.73, "highest_NQR_line_MHz": 2.99}, "N4": {"Vzz_1e21_V_per_m2": -5.36, "asymmetry": 0.09, "isotope": "14N", "quadrupole_coupling_size_MHz": 2.65, "highest_NQR_line_MHz": 2.05}, "N5": {"Vzz_1e21_V_per_m2": -2.32, "asymmetry": 0.25, "isotope": "14N", "quadrupole_coupling_size_MHz": 1.15, "highest_NQR_line_MHz": 0.931}, "N6": {"Vzz_1e21_V_per_m2": -1.95, "asymmetry": 0.93, "isotope": "14N", "quadrupole_coupling_size_MHz": 0.965, "highest_NQR_line_MHz": 0.948}, "N7": {"Vzz_1e21_V_per_m2": -1.47, "asymmetry": 0.11, "isotope": "14N", "quadrupole_coupling_size_MHz": 0.726, "highest_NQR_line_MHz": 0.566}, "N8": {"Vzz_1e21_V_per_m2": 4.39, "asymmetry": 0.49, "isotope": "14N", "quadrupole_coupling_size_MHz": 2.17, "highest_NQR_line_MHz": 1.89}, "H1": {"Vzz_1e21_V_per_m2": 2.59, "asymmetry": 0.03, "isotope": "2H", "quadrupole_coupling_size_MHz": 0.179, "highest_NQR_line_MHz": 0.136}, "H2": {"Vzz_1e21_V_per_m2": 2.82, "asymmetry": 0.07, "isotope": "2H", "quadrupole_coupling_size_MHz": 0.195, "highest_NQR_line_MHz": 0.15}, "H3": {"Vzz_1e21_V_per_m2": 2.79, "asymmetry": 0.07, "isotope": "2H", "quadrupole_coupling_size_MHz": 0.193, "highest_NQR_line_MHz": 0.148}, "H4": {"Vzz_1e21_V_per_m2": 2.66, "asymmetry": 0.09, "isotope": "2H", "quadrupole_coupling_size_MHz": 0.184, "highest_NQR_line_MHz": 0.142}, "H5": {"Vzz_1e21_V_per_m2": 2.76, "asymmetry": 0.05, "isotope": "2H", "quadrupole_coupling_size_MHz": 0.191, "highest_NQR_line_MHz": 0.146}, "H6": {"Vzz_1e21_V_per_m2": 2.47, "asymmetry": 0.09, "isotope": "2H", "quadrupole_coupling_size_MHz": 0.171, "highest_NQR_line_MHz": 0.132}, "H7": {"Vzz_1e21_V_per_m2": 2.74, "asymmetry": 0.02, "isotope": "2H", "quadrupole_coupling_size_MHz": 0.189, "highest_NQR_line_MHz": 0.143}, "H8": {"Vzz_1e21_V_per_m2": 2.65, "asymmetry": 0.06, "isotope": "2H", "quadrupole_coupling_size_MHz": 0.183, "highest_NQR_line_MHz": 0.14}, "H9": {"Vzz_1e21_V_per_m2": 2.7, "asymmetry": 0.08, "isotope": "2H", "quadrupole_coupling_size_MHz": 0.186, "highest_NQR_line_MHz": 0.143}, "H10": {"Vzz_1e21_V_per_m2": 2.69, "asymmetry": 0.04, "isotope": "2H", "quadrupole_coupling_size_MHz": 0.186, "highest_NQR_line_MHz": 0.141}, "H11": {"Vzz_1e21_V_per_m2": 2.72, "asymmetry": 0.07, "isotope": "2H", "quadrupole_coupling_size_MHz": 0.188, "highest_NQR_line_MHz": 0.144}, "H12": {"Vzz_1e21_V_per_m2": 2.68, "asymmetry": 0.03, "isotope": "2H", "quadrupole_coupling_size_MHz": 0.185, "highest_NQR_line_MHz": 0.14}}}, "structure": {"cell": {"a": 6.55, "b": 10.319, "c": 11.632, "alpha": 70.42, "beta": 69.34, "gamma": 75.16}, "sites": [["Hg", "2i", 0.2124, 0.1111, 0.4834], ["C", "2i", 0.1816, 0.3984, 0.218], ["C", "2i", 0.196, 0.4765, 0.0935], ["C", "2i", 0.2026, 0.0755, 0.7664], ["C", "2i", 0.219, 0.4519, 0.303], ["C", "2i", 0.231, 0.1075, 0.8659], ["C", "2i", 0.2419, 0.2987, 0.6351], ["C", "2i", 0.2467, 0.3982, 0.5111], ["C", "2i", 0.2465, 0.6114, 0.0496], ["C", "2i", 0.2678, 0.2408, 0.847], ["C", "2i", 0.2736, 0.3378, 0.7304], ["C", "2i", 0.2584, 0.6965, 0.9157], ["C", "2i", 0.2661, 0.5884, 0.2605], ["C", "2i", 0.28, 0.6656, 0.1357], ["N", "2i", 0.1655, 0.0053, 0.3652], ["N", "2i", 0.2242, 0.048, 0.2509], ["N", "2i", 0.2084, 0.3637, 0.4255], ["N", "2i", 0.208, 0.1692, 0.6544], ["N", "2i", 0.2764, 0.0836, 0.1408], ["N", "2i", 0.2787, 0.6887, 0.5613], ["N", "2i", 0.326, 0.778, 0.5822], ["N", "2i", 0.3754, 0.8686, 0.6039], ["H", "2i", 0.0973, 0.7592, 0.9104], ["H", "2i", 0.1403, 0.2943, 0.2513], ["H", "2i", 0.1691, 0.4319, 0.0288], ["H", "2i", 0.1795, 0.9726, 0.7737], ["H", "2i", 0.227, 0.0295, 0.956], ["H", "2i", 0.2827, 0.5002, 0.4987], ["H", "2i", 0.2917, 0.2672, 0.9234], ["H", "2i", 0.2984, 0.4439, 0.7111], ["H", "2i", 0.2897, 0.6353, 0.3247], ["H", "2i", 0.305, 0.6309, 0.851], ["H", "2i", 0.3167, 0.7711, 0.104], ["H", "2i", 0.3781, 0.7679, 0.8801]], "relaxed_in": "r²SCAN+rVV10", "starting_structure": "a measured one from the Crystallography Open Database"}, "ground_state": {"method": "r²SCAN+rVV10", "program": "dft", "energy_above_hull_meV_per_atom": 318, "magnetic_order": "none"}, "notes_on_the_results": {"notes": ["Where the asymmetry is near 1, Vzz's sign and axis say little.", "The remaining notes are on the crystal's structure and ground state.", "Its volume ends 5% smaller than in the measured structure from which it began. The calculation leaves out thermal and zero-point expansion.", "In our tests on crystals of molecules, so narrow a gap in r²SCAN+rVV10 was typically 25 to 40% narrower than HSE06's, which may itself be too narrow."]}, "run_times": {"this_property": ["r²SCAN+rVV10 single point with electric field gradients (68 atoms, 72 k-points): 79 s on 4 vCPUs (Intel Xeon)."]}}